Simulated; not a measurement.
{"formula": "Ca2Ti6O11N2", "space_group": "Cm", "property": "band gap under pressure", "method": {"name": "r²SCAN, from cells of slightly less and more volume with the shape and atoms relaxed, at 0 K", "program": "dft", "known_error": "In our tests of r²SCAN on nine mostly stiff crystals without moments, the gap's dE/d ln V was on average 1.0 eV from the measured one and its dE/dP 7 meV per GPa, though a soft crystal's error per GPa can be many times that."}, "notes": ["The remaining notes are on the crystal's structure and ground state.", "The gap in r²SCAN is typically 20 to 30% too narrow, by our tests."], "caution": "Some of these results are doubtful; see the notes after them.", "structure": {"cell": {"a": 14.83, "b": 3.759, "c": 9.346, "beta": 100.67}, "sites": [["Ca", "2a", 0, 0, 0], ["Ca", "2a", 0.0775, 0, 0.5565], ["Ti", "2a", 0.3097, 0, 1.0652], ["Ti", "2a", 0.364, 0, 0.396], ["Ti", "2a", 0.4071, 0, 0.7229], ["Ti", "2a", 0.6562, 0, 0.8992], ["Ti", "2a", 0.6907, 0, 0.2516], ["Ti", "2a", 0.7559, 0, 0.5687], ["O", "2a", 0.175, 0, 0.9337], ["O", "2a", 0.2331, 0, 0.2425], ["O", "2a", 0.3808, 0, 0.9273], ["O", "2a", 0.4073, 0, 0.2195], ["O", "2a", 0.469, 0, 0.5373], ["O", "2a", 0.5343, 0, 0.8268], ["O", "2a", 0.5942, 0, 0.1004], ["O", "2a", 0.6852, 0, 0.7164], ["O", "2a", 0.7761, 0, 1.0601], ["O", "2a", 0.8305, 0, 0.3934], ["O", "2a", 0.9002, 0, 0.73], ["N", "2a", 0.2953, 0, 0.5755], ["N", "2a", 0.6491, 0, 0.4253]], "relaxed_in": "r²SCAN", "starting_structure": "a calculated one from the Materials Project"}, "values": {"gap_slope_with_pressure_meV_per_GPa": -15.4, "gap_slope_with_log_volume_eV": 1.93, "least_direct_gap_slope_with_log_volume_eV": 0.24, "hydrostatic_bulk_modulus_GPa": 125}, "ground_state": {"method": "r²SCAN", "program": "dft", "energy_above_hull_meV_per_atom": 78, "band_gap_eV": 2.62, "magnetic_order": "none"}, "notes_on_the_results": {"notes": ["With 2% less and more volume (steps of 0.02 in ln V), and the shape and atoms relaxed, the pressure changes by +2.63 and −2.38 GPa, which is a bulk modulus of 125 GPa. Each 1% of volume changes a by 0.64%, b by 0.10% and c by 0.31%, and the angles too.", "The r²SCAN gap changes by −35 meV when squeezed and by +42 meV when stretched, so dE/d ln V is 1.93 eV and dE/dP is −15.4 meV per GPa.", "The least direct gap changes by −8 meV when squeezed and by +2 meV when stretched, so its dE/d ln V is 0.24 eV and its dE/dP is −1.9 meV per GPa. The two sides differ, so that slope is rough.", "A slope of under 1 eV in the volume is within the method's error, so even its sign is unsure.", "The remaining notes are on the crystal's structure and ground state.", "The crystal's relaxation moved far from the starting structure.", "Another structure of this formula, one from the Materials Project in space group Cm too but with its atoms arranged differently, lies 9 meV per atom below the crystal."]}, "run_times": {"this_property": ["r²SCAN relaxation in a fixed cell, 7 runs (21 atoms, 150 k-points): from 30 s (6 steps) to 3.0 min (8 steps) on 16 vCPUs, summing to 10 min.", "r²SCAN single point with band energies, 3 runs (21 atoms): from 12 s (36 k-points, bands at 31 k-points) to 22 s (36 k-points, bands at 61 k-points) on 16 vCPUs (Intel Xeon), summing to 48 s.", "Together these used 2.9 vCPU-hours."]}}